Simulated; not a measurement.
{"formula": "SrV2O(PO4)2", "space_group": "Pnma", "property": "band gap", "method": {"name": "HSE06, without phonons or spin–orbit coupling", "program": "dft", "known_error": "In our tests on seven magnetic oxides of Ti or V, HSE06's gap was 0.9 to 2.2 eV wider than the measured one."}, "notes": ["HSE06 can hold up moments and open a false gap in a compound that is really a metal, as many with one d electron or a mixed valence are.", "The remaining notes are on the crystal's structure and ground state.", "r²SCAN+U can choose the wrong magnetic order, or give one to a crystal that really has none."], "caution": "The crystal's structure or ground state is in some doubt; see the notes after the results.", "structure": {"cell": {"a": 14.227, "b": 6.569, "c": 7.538}, "sites": [["Sr", "4c", 0.2189, 0.25, 0.1227], ["V", "4a", 0, 0, 0], ["V", "4c", 0.1169, 0.25, 0.6551], ["P", "4c", 0.3099, 0.25, 0.6111], ["P", "4c", 0.4386, 0.25, 0.1461], ["O", "4c", 0.0126, 0.25, 0.4975], ["O", "4c", 0.0551, 0.25, 0.8759], ["O", "4c", 0.2339, 0.25, 0.4656], ["O", "4c", 0.2508, 0.25, 0.7822], ["O", "4c", 0.4902, 0.25, 0.3283], ["O", "8d", 0.1262, 0.5638, 0.6393], ["O", "8d", 0.1264, 0.5611, 0.1014]], "relaxed_in": "r²SCAN+U (U = 1 eV on V)", "starting_structure": "a measured one from the Crystallography Open Database"}, "values": {"band_gap_eV": 2.43, "gap_type": "direct", "valence_top_at": "Γ", "conduction_bottom_at": "Γ", "least_direct_gap_eV": 2.43, "sizes_of_the_largest_moments_within_atomic_spheres_μB": {"V": 1.59}}, "ground_state": {"method": "r²SCAN+U", "program": "dft", "energy_above_hull_meV_per_atom": 0, "band_gap_eV": 0.92, "magnetic_order": "ferromagnetic", "kind_of_order_is_decided_in_this_method": false}, "notes_on_the_results": {"notes": ["Both edges belong to the majority spin.", "The remaining notes are on the crystal's structure and ground state.", "The magnetic order is undecided, since the lowest states are too close to rank with confidence."]}, "run_times": {"this_property": ["HSE06 single point with band energies (56 atoms, 18 k-points, bands at 6 k-points, spin-polarised): 4.3 min on 32 vCPUs (Intel Xeon)."]}}